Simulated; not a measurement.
{"formula": "Pb4EuSb3O13", "space_group": "Cm", "property": "magnetic ordering temperature, exchange couplings and magnons", "method": {"name": "r²SCAN+U (U = 5.4 eV on Eu) linear response, with a classical Monte Carlo", "program": "The DFT code and UppASD 6.0.2", "known_error": "Our tests had too few crystals with such spins to give its error."}, "notes": ["These values belong to the calculated collinear order, which may well not be the real one, and another order would have others.", "The spins are turned slightly, with all the electrons free to relax, and the energy is mapped on E = −Σ J e·e over pairs of unit vectors, so a positive J favours parallel spins.", "The response is on a k-mesh of 64 points, with 222 empty bands and a smearing of 0.05 eV.", "The values leave out spin–orbit coupling.", "The remaining notes are on the crystal's structure and ground state.", "r²SCAN puts Eu's filled 4f levels too high, which narrows the gap of a compound of divalent Eu or closes it, and its volume can be 5% too small. It also binds trivalent Eu too weakly, by about 0.6 eV for each Eu atom beyond its usual error, in our test against measurement.", "Beside the open 4f shell of trivalent Ce, Eu or Yb, the gap in r²SCAN usually opens at the 4f levels, and was 4 to 8 times too narrow in our tests on five oxides.", "r²SCAN can choose the wrong magnetic order, or give one to a crystal that really has none."], "caution": "Some of these results are doubtful; see the notes after them.", "structure": {"cell": {"a": 13.098, "b": 7.596, "c": 7.658, "beta": 125.01}, "sites": [["Pb", "2a", 0, 0, 0], ["Pb", "2a", 0.0162, 0, 0.5152], ["Pb", "4b", 0.256, 0.2547, 0.4794], ["Eu", "2a", 0.5079, 0, 0.499], ["Sb", "2a", 0.5061, 0, 0.9975], ["Sb", "4b", 0.2556, 0.2505, 0.9984], ["O", "2a", 0.1954, 0, 0.9585], ["O", "2a", 0.4252, 0, 0.6914], ["O", "2a", 0.5956, 0, 0.3104], ["O", "2a", 0.8141, 0, 0.0275], ["O", "2a", 0.8867, 0, 0.6356], ["O", "4b", 0.1229, 0.3051, 0.0445], ["O", "4b", 0.1404, 0.2748, 0.6912], ["O", "4b", 0.3677, 0.2276, 0.3099], ["O", "4b", 0.3929, 0.1964, 0.9626]], "relaxed_in": "r²SCAN", "starting_structure": "a guess, made by putting other elements into another crystal's structure, and relaxing or resizing it with learned potentials"}, "values": {"curie_temperature_K": null}, "ground_state": {"method": "r²SCAN", "program": "dft", "energy_above_hull_meV_per_atom": 0, "magnetic_order": "ferromagnetic", "kind_of_order_is_decided_in_this_method": false}, "notes_on_the_results": {"notes": ["In this calculation it is an insulator. Its spins are Eu 6.00 μB, with what they induce around them.", "No coupling reaches 0.01 meV, so its spins are as good as free, and there are no values.", "In our tests this response put near neighbours' couplings up to about 4 meV too far in favour of the order that it started from. With couplings as weak as these, that can decide whether the order is stable, and raise its temperature and its magnons' energies and speeds.", "The remaining notes are on the crystal's structure and ground state.", "The crystal's relaxation began in space group R3m with 21 atoms in the primitive cell, and didn't keep that symmetry.", "Its Eu has a moment of about 6 μB, which marks it as trivalent, or nearly so. The real trivalent ion has no moment in its ground state, since its orbital moment, which is left out here, cancels its spin. r²SCAN also puts its one empty majority-spin 4f level at or just above the Fermi level, which closes any real gap or makes it far too narrow.", "The magnetic order is undecided, since the lowest states are too close to rank with confidence. The spins lie 7.6 Å or more apart and hardly couple, so they would be paramagnetic at all but the lowest temperatures."]}, "run_times": {"this_property": ["r²SCAN+U single point (21 atoms, 48 k-points, spin-polarised, light settings): 14 s on 16 vCPUs (Intel Xeon).", "r²SCAN+U single point with exchange couplings (21 atoms, 4×4×4 k-mesh, spin-polarised): 5.0 min on 32 vCPUs (Intel Xeon).", "Together these used 2.7 vCPU-hours."]}}